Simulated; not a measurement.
{"formula": "SrMn2AsP", "space_group": "I4mm", "property": "effective masses", "method": {"name": "r²SCAN without spin–orbit coupling or phonons, as the bare bands' conductivity masses, averaged over each edge's carriers at 300 K", "program": "The DFT code and BoltzTraP2 26.3.1", "known_error": "We have no test on magnets, whose masses depend strongly on the functional."}, "notes": ["A carrier's mass is the harmonic mean over directions.", "The distance to the next band is the least at one k-point, among the states within 0.1 eV of the edge.", "The moments are held in their order, which a real crystal may have lost at 300 K. Another order, even of nearly the same energy, can halve or double a heavy mass.", "Coordinates of k are in the reciprocal axes of the conventional cell.", "The remaining notes are on the crystal's structure and ground state.", "r²SCAN can choose the wrong magnetic order, or give one to a crystal that really has none."], "caution": "Some of these results are doubtful; see the notes after them.", "values": {"electron_mass_mₑ": 0.84, "electron_masses_by_direction_mₑ": {"in the ab plane": 1.1, "along c": 0.57}, "electron_density_of_states_mass_mₑ": 1.5, "effective_density_of_conduction_states_at_300_K_per_cm3": 4.5e+19, "conduction_bottom_at": "zone-boundary point k = (0.5, 0.5, 0)", "distance_to_the_next_conduction_band_of_its_spin_eV": 0.42, "hole_mass_mₑ": 1.0, "hole_masses_by_direction_mₑ": {"in the ab plane": 2.0, "along c": 0.5}, "hole_density_of_states_mass_mₑ": 2.2, "effective_density_of_valence_states_at_300_K_per_cm3": 8.2e+19, "valence_top_at": "near k = (0.05, 0.05, 0)", "distance_to_the_next_valence_band_of_its_spin_eV": 0.16}, "structure": {"cell": {"a": 4.025, "c": 12.824}, "sites": [["Sr", "2a", 0, 0, 0], ["Mn", "4b", 0, 0.5, 0.2427], ["As", "2a", 0, 0, 0.3618], ["P", "2a", 0, 0, 0.6361]], "relaxed_in": "r²SCAN", "starting_structure": "a calculated one from the Open Quantum Materials Database"}, "ground_state": {"method": "r²SCAN", "program": "dft", "energy_above_hull_meV_per_atom": 6, "magnetic_order": "antiferromagnetic"}, "notes_on_the_results": {"notes": ["HSE06 puts the conduction bottom at zone-boundary point k = (0, 0, 1), so the electrons' masses may differ from these.", "HSE06 puts the valence top near k = (0.12, 0.12, 0), so the holes' masses may differ from these.", "The gap of these bands, 0.49 eV, is well under HSE06's, 1.06, but HSE06 can overstate the gaps of such compounds, so either may be the nearer.", "The real crystal may be a metal, without these band edges.", "The remaining notes are on the crystal's structure and ground state.", "Without a U, the gap in r²SCAN of a compound with moments on an open d shell can be several times too narrow."]}, "run_times": {"this_property": ["r²SCAN single point with band energies, 3 runs (5 atoms, 400 k-points, spin-polarised): from 20 s (bands at 1 k-point) to 33 s (bands at 98 k-points) on 4 vCPUs (AMD EPYC), summing to 83 s.", "r²SCAN single point with band energies, 4 runs (5 atoms, 400 k-points, spin-polarised): from 13 s (bands at 320 k-points) to 17 s (bands at 254 k-points) on 16 vCPUs (AMD EPYC), summing to 61 s.", "BoltzTraP2, band interpolation and Boltzmann transport (5 atoms, 10 bands, 609 irreducible k-points): 48 s on 4 vCPUs (AMD EPYC).", "Together these used 25 vCPU-minutes."]}}